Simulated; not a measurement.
{"formula": "CuHg2AlSe4", "space_group": "I-4", "property": "Seebeck coefficient against doping and temperature", "of": {"carriers": "holes"}, "method": {"name": "Boltzmann equation at a constant relaxation time, on r²SCAN's bands with spin–orbit coupling and without rVV10", "program": "The DFT code and BoltzTraP2 26.3.1", "known_error": "In our tests on six undoped semimetals at 300 K, it had the wrong sign in four, and missed the measured coefficients by 9 to 177 μV/K. In later tests with the DFT code on ScAs and WSi₂, whose bands overlap by over 1 eV, it had the right signs, and missed their small coefficients by up to 7 μV/K. In our tests on 18 doped crystals with gaps under 1 eV in r²SCAN, it missed 76 measured coefficients by 24 μV/K in the median, and nine in ten by under 100."}, "notes": ["BoltzTraP2 interpolated the bands from 180 k-points that symmetry leaves distinct, and misses further points near the edges by about 2 meV.", "The undoped values hang on the gap, and the coefficient above all on the assumption that electrons and holes have the same relaxation time.", "Each mass is that of one parabolic band with as many holes and the same conductivity or Seebeck coefficient. Those are of the holes alone, and count the undoped crystal's own among them.", "The values without an axis are for grains of all orientations side by side.", "While one sign of carrier conducts, the coefficient depends on how the relaxation time changes with energy, and not on its length. The second set of values has scattering in proportion to the density of states, which in doped crystals missed measurements by more, nearly always falling short, and sometimes had the wrong sign.", "Doping only moves the Fermi level in the static crystal's bands, which is crude at 10²¹ per cm³. Phonon drag and polarons are left out, and whether the crystal can be so doped or so heated isn't calculated.", "The remaining notes are on the crystal's structure and ground state.", "r²SCAN+rVV10 puts Cu's and Ag's filled d levels too high, so such a compound's gap is typically 0.6 to 1.1 eV too narrow, and can close."], "caution": "Some of these results are doubtful; see the notes after them.", "values": {"net_doping_per_cm3": [1e+18, 1e+19, 1e+20, 1e+21], "seebeck_coefficient_microvolt_per_K": {"300 K": [229, 354, 188, 77], "600 K": [-98, 153, 289, 135], "900 K": [-86, -29, 283, 172]}, "seebeck_coefficient_with_scattering_by_density_of_states_microvolt_per_K": {"300 K": [-302, -148, 92, 35], "600 K": [-87, -158, -202, 46], "900 K": [-56, -76, -173, -57]}, "seebeck_coefficient_by_axis_microvolt_per_K": {"a": {"300 K": [220, 354, 187, 78], "600 K": [-100, 147, 289, 137], "900 K": [-87, -32, 284, 175]}, "c": {"300 K": [248, 356, 190, 75], "600 K": [-94, 166, 287, 128], "900 K": [-83, -24, 282, 164]}}, "conductivity_over_relaxation_time_1e18_per_ohm_m_s": {"300 K": [0.045, 0.28, 2.7, 25], "600 K": [0.66, 0.49, 2.6, 23], "900 K": [1.9, 1.5, 2.5, 20]}, "conductivity_over_relaxation_time_by_axis_1e18_per_ohm_m_s": {"a": {"300 K": [0.046, 0.29, 2.8, 26], "600 K": [0.69, 0.51, 2.6, 24], "900 K": [2.0, 1.6, 2.6, 21]}, "c": {"300 K": [0.041, 0.27, 2.6, 24], "600 K": [0.58, 0.45, 2.4, 22], "900 K": [1.7, 1.4, 2.3, 19]}}, "undoped_seebeck_coefficient_microvolt_per_K": {"300 K": -195, "600 K": -113, "900 K": -90}, "undoped_seebeck_coefficient_with_scattering_by_density_of_states_microvolt_per_K": {"300 K": -167, "600 K": -77, "900 K": -53}, "undoped_seebeck_coefficient_by_axis_microvolt_per_K": {"a": {"300 K": -196, "600 K": -114, "900 K": -91}, "c": {"300 K": -192, "600 K": -110, "900 K": -87}}, "undoped_conductivity_over_relaxation_time_1e18_per_ohm_m_s": {"300 K": 0.088, "600 K": 0.75, "900 K": 1.9}, "undoped_conductivity_over_relaxation_time_by_axis_1e18_per_ohm_m_s": {"a": {"300 K": 0.094, "600 K": 0.79, "900 K": 2.0}, "c": {"300 K": 0.077, "600 K": 0.66, "900 K": 1.7}}, "undoped_carriers_of_each_sign_per_cm3": {"300 K": 1.5e+17, "600 K": 2e+18, "900 K": 7.5e+18}, "fermi_level_below_the_valence_band_top_eV": {"300 K": [-0.09, -0.02, 0.05, 0.19], "600 K": [-0.2, -0.13, -0.01, 0.16], "900 K": [-0.29, -0.24, -0.09, 0.12]}, "conductivity_mass_in_electron_masses": {"300 K": [0.99, 1.0, 1.0, 1.1], "600 K": [1.1, 1.1, 1.1, 1.2], "900 K": [1.3, 1.3, 1.3, 1.4]}, "seebeck_mass_in_electron_masses": {"300 K": [1.6, 1.6, 1.9, 2.7], "600 K": [2.2, 2.2, 2.3, 2.6], "900 K": [2.4, 2.4, 2.4, 2.5]}, "highest_power_factor_over_relaxation_time_1e10_W_per_m_K2_s": {"300 K": 15, "600 K": 42, "900 K": 60}, "doping_at_that_power_factor_per_cm3": {"300 K": 9e+20, "600 K": 1e+21, "900 K": 1e+21}, "seebeck_coefficient_at_that_power_factor_microvolt_per_K": {"300 K": 83, "600 K": 135, "900 K": 172}, "with_a_coefficient_of_at_least_100_microvolt_per_K": {"highest_power_factor_over_relaxation_time_1e10_W_per_m_K2_s": {"300 K": 15}, "doping_at_that_power_factor_per_cm3": {"300 K": 6e+20}, "seebeck_coefficient_at_that_power_factor_microvolt_per_K": {"300 K": 101}}, "gap_of_these_bands_eV": 0.14}, "structure": {"cell": {"a": 5.887, "c": 11.466}, "sites": [["Cu", "2a", 0, 0, 0], ["Hg", "2b", 0, 0, 0.5], ["Hg", "2c", 0, 0.5, 0.25], ["Al", "2d", 0, 0.5, 0.75], ["Se", "8g", 0.21, 0.2506, 0.8758]], "relaxed_in": "r²SCAN+rVV10", "starting_structure": "a calculated one from the Alexandria database"}, "ground_state": {"method": "r²SCAN+rVV10", "program": "dft", "energy_above_hull_meV_per_atom": 7, "magnetic_order": "none"}, "notes_on_the_results": {"notes": ["The undoped crystal's own electrons and holes change the coefficient by 10 μV/K or more up to 10¹⁸ per cm³ at 300 K, up to 10¹⁹ at 600 K and up to 10²⁰ at 900 K, and the second set's often at heavier doping and lower temperature too. Those values, of which some even have their sign reversed, hang on the gap, and on giving electrons and holes the same relaxation time. r²SCAN usually makes a gap too narrow. HSE06 gives these bands a gap of 0.82 eV.", "The bands have a gap of 0.14 eV, against a gap of 0.18 eV without spin–orbit coupling. A narrow gap or an overlap can change much with the method, and these results with it.", "Within 0.3 eV of their top, the valence bands have maxima at Γ (one valley), at Γ (one valley, 0.03 eV lower), at Γ (one valley, 0.15 eV lower) and at the zone-boundary point k = (0.5, 0.5, 0.5) (2 valleys, with one spin, 0.29 eV lower). Here k is in the reciprocal axes of the conventional cell. Valleys with a barrier of under 15 meV between them count as one. Where the coupling parts the spins, a valley that is named for a point may lie beside it.", "The highest power factor is sought among the dopings of 10¹⁷ to 10²¹ per cm³ that give the coefficient the carriers' own sign, and leave the Fermi level within 0.5 eV of the gap. At 600 and 900 K it is still rising at one of those limits. At 300 K its coefficient is under 100 μV/K in size, so the carriers' own conduction of heat would leave a poor thermoelectric."]}, "run_times": {"this_property": ["r²SCAN single point, 2 runs (8 atoms): 8 s (4×4×4 k-mesh) and 17 s (200 k-points) on 4 vCPUs (AMD EPYC).", "r²SCAN single point with band energies, 3 runs (8 atoms, 128 k-points): from 13 s (bands at 3 k-points) to 29 s (bands at 97 k-points) on 4 vCPUs (AMD EPYC), summing to 55 s.", "r²SCAN+SOC single point with band energies, 4 runs (8 atoms, 5×5×5 k-mesh): from 16 s (bands at 3 k-points) to 47 s (bands at 111 k-points) on 16 vCPUs (AMD EPYC), summing to 1.8 min.", "BoltzTraP2, band interpolation and Boltzmann transport (8 atoms, 10 bands, 180 irreducible k-points): 10 s on 4 vCPUs (AMD EPYC).", "BoltzTraP2, band interpolation and search for valleys (8 atoms, 10 bands, 180 irreducible k-points): 10 s on 4 vCPUs (AMD EPYC).", "Together these used 36 vCPU-minutes."]}}